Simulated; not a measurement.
{"what": "Modifying a surface, as before an etch: OH replaced by Cl, on α-quartz SiO₂(10-10) with 7.6 vicinal silanols per nm²", "coverage": "3 exchanges in the cell, which is 2.3 per nm², or 3/5 for each (1×1) cell of the unreconstructed face", "series": "The coverage changes, through 1, 3, 7 and 10 in the cell.", "method": "Plane-wave PAW DFT in our DFT code, with a smooth cutoff centred on 570 eV, a Γ-centred 2×2 mesh, a dipole correction, and Gaussian smearing of 0.02 eV, extrapolated to zero. Slabs and gases were relaxed in r²SCAN+rVV10. RPBE, rev-vdW-DF2 and HSE06 are single points on the r²SCAN+rVV10 structures and lattice, and of those only rev-vdW-DF2 has dispersion. The cell keeps the untreated lattice, so a modified layer can be strained. Energies have no zero-point, thermal or spin–orbit terms, and none is a barrier. Each slab's energy had a search for lower electronic states, spin-polarised ones included (a lighter one in HSE06). Each gas is the lowest of a few shapes, in each functional's own lowest spin, which needn't be the measured ground state.", "starting_surface": "H₂₀O₇₀Si₃₀, over 130.8 Å². The slab was cut from the bulk crystal, with six planes of Si. Its lowest layers are held at the bulk's places, and their cut bonds are capped with OH. Its top was annealed with the learned potential PET-MAD-S 1.6, and r²SCAN+rVV10 then chose among several forms.", "search": "Basin hopping with short anneals, on the learned potentials PET-MAD-XS and PET-MAD-S (1.6), which have no spin, tried 3,934 structures, with the added atoms on the surface, in its bonds and beneath it. The lowest structures with other added elements were also tried here, first on a learned potential. The surface's own atoms could move, but none was added or lost beyond the exchange, which fixes only the net composition. A structure didn't count if a molecule had come off (but for a hydride that hydrogen bonds hold), if two like added atoms had bonded, if one lay among the held atoms, or if it stood over 6 Å above the starting top. DFT calculated 16 of them and relaxed 11, with PET-MAD-S choosing the optimiser's steps. The lowest in this cell needn't be the real surface's form, nor one that it can reach.", "known_errors": "This surface's values haven't been checked against measurements. On elemental metals, r²SCAN+rVV10 overbound 14 measured adatoms by a mean 12% of their bonds (0.41 eV), and RPBE erred by 5%. Against nine measured enthalpies of reactions among main-group gases, the bare electronic energies were off by a mean 2% (0.16 eV) in r²SCAN+rVV10, 8% in RPBE, 5% in rev-vdW-DF2 and 2% in HSE06. Against four of tungsten's fluorides, which also lack spin–orbit coupling, r²SCAN+rVV10 overbound by a mean 7% (0.9 eV). Removal energies haven't been checked against measurements, and aren't etch rates. They can jump by several eV between coverages, with how well the hole heals. Of about 1,600 whose remaining atoms another calculation also reached, a fifth were over 10% lower with the rest in its lowest known form. RPBE's removal energies can be far below the others'. In one test each on Si, TiN and HfO₂, relaxing the slabs in RPBE at its own volume raised them by 1, 5 and 19% (up to 0.65 eV), which closed under a fifth of that difference. A second search, twice as hard and from another seed, ended over 0.05 eV a cell above or below the first in 3 of 78 plain overlayers, and in 33 of 76 rebuilt layers. Those 33 differed by a median 3% of the mean reaction energy (0.04 eV), and four by over 10%. On the same structures and one k-point, VASP differed from our DFT code by a mean 0.7% in both 173 reaction energies (0.01 eV) and 100 removal energies (0.03 eV).", "lowest_structure_in_r²SCAN+rVV10": "The added atoms lie on the surface, and break none of its back bonds.", "reaction_energies_eV (negative is downhill)": [{"reaction": "OH(surface) + HCl(g) → Cl(surface) + H₂O(g)", "mean_from_the_starting_surface": {"r²SCAN+rVV10": 0.46, "RPBE": 0.51, "rev-vdW-DF2": 0.46, "HSE06": 0.53}, "methods_on_its_sign": "they agree", "mean_from_1_to_3_in_the_cell": {"r²SCAN+rVV10": 0.43, "RPBE": 0.5, "rev-vdW-DF2": 0.44, "HSE06": 0.51}}, {"reaction": "OH(surface) + 1/2 Cl₂(g) → Cl(surface) + 1/2 O₂(g) + 1/2 H₂(g)", "mean_from_the_starting_surface": {"r²SCAN+rVV10": 1.98, "RPBE": 1.97, "rev-vdW-DF2": 2.02, "HSE06": 2.17}, "methods_on_its_sign": "they agree"}], "the_modified_layer": {"about": "All in r²SCAN+rVV10, as means over each group. For the surface's own atoms, two numbers are the values before and after the modification. Bonds are judged by distance. A back bond joins two of the starting surface's atoms, other than H and terminal groups, and counts as broken once it's 25% longer or another atom has gone into it. ICOHP (more negative for a stronger covalent bond, and not a bond energy) and the bond order ICOBI come from our DFT code's own, still provisional projection, and compare only between bonds of the same elements. Bader's charges are left out where their basins are in doubt. Löwdin's depend on the projection, and show only trends.", "added_atoms": [{"atoms": "3 Cl, bonded to 1 Si", "height_over_those_Å": 1.88, "Bader_charge_e": -0.77, "Löwdin_charge_e": -0.21, "Cl–Si": {"length_Å": 2.048, "ICOHP_eV": -7.78, "ICOBI": 0.85}}], "lowest_and_highest_added_atom_over_the_starting_top_Å": [0.44, 0.46], "mean_distance_to_the_nearest_like_added_atom_Å": {"Cl": 4.84}, "the_surface's_atoms": [{"atoms": "3 Si, bonded to 1 Cl of the added atoms", "rise_Å": -0.09, "Bader_charge_e": [3.35, 3.3], "change_of_Löwdin_charge_e": -0.15, "back_bonds_an_atom": {"before": 3.0, "kept": 3.0}, "kept_back_bonds": {"to": "O", "length_Å": [1.62, 1.609], "ICOHP_eV": [-8.96, -8.97], "ICOBI": [0.745, 0.773]}}], "broken_back_bonds_in_the_cell": 0}, "levels_eV": {"about": "The edges are the highest filled and lowest empty levels on the mesh, from the vacuum over the top face. The whole slab's are often states of its untreated back, so the upper half's take only levels with a third or more of their weight above about the starting slab's middle, and can jump by 1 eV or more as a level crosses that share. They are a thin slab's, which may be surface states, and aren't the bulk's ionisation energy or electron affinity.", "edges": {"r²SCAN+rVV10": {"before": {"whole_slab": [-8.49, -2.05], "upper_half": [-8.49, -2.05]}, "after": {"whole_slab": [-8.28, -1.83], "upper_half": [-8.28, -1.29]}}, "HSE06": {"before": {"whole_slab": [-9.4, -1.85], "upper_half": [-9.4, -1.43]}, "after": {"whole_slab": [-9.14, -1.65], "upper_half": [-9.14, -1.18]}}}, "rise_of_the_vacuum_level_over_the_held_atoms'_potential": {"r²SCAN+rVV10": -0.18, "RPBE": -0.16, "rev-vdW-DF2": -0.19, "HSE06": -0.19}}, "other_structures": {"others_that_r²SCAN+rVV10_relaxed_to_within_0.01_to_0.2_eV_a_cell": 4, "some_with_other_sites_or_bonds (which needn't be the next lowest)": [{"r²SCAN+rVV10_energy_above_this_one_eV_a_cell": 0.47, "added_atoms": "3 Cl bonded to 1 Si. Broken bonds of the surface's own: 1."}]}, "structure": {"about": "Relaxed in r²SCAN+rVV10, in Cartesian Å, and without its 65 deepest atoms.", "cell": [[11.121, 0.0, 0.0], [0.937, 11.766, 0.0], [0.0, 0.0, 29.0]], "added": ["Cl 5.74 3.61 11.48", "Cl 9.94 1.23 11.46", "Cl 4.01 10.67 11.46"], "others": ["H 9.15 8.52 11.50", "H 2.40 6.26 11.42", "O 8.32 8.40 11.02", "O 1.54 6.07 11.02", "H 9.32 3.19 10.85", "H 5.04 5.53 10.84", "H 2.48 0.85 10.83", "H 0.88 7.71 10.74", "H 7.75 10.06 10.74", "O 9.08 4.09 10.62", "O 2.25 1.76 10.60", "O 4.74 6.42 10.59", "O 11.73 8.64 10.59", "O 7.53 11.00 10.58", "O 9.60 6.45 9.74", "O 1.07 11.05 9.73", "O 7.00 1.64 9.72", "O 2.77 4.11 9.70", "O 5.34 8.77 9.69", "Si 8.48 7.59 9.61", "Si 1.66 5.26 9.60", "Si 5.92 2.82 9.60", "Si 10.17 0.45 9.58", "Si 4.22 9.90 9.58", "Si 9.76 4.88 9.40", "Si 5.47 7.19 9.37", "Si 1.23 9.48 9.36", "Si 2.91 2.53 9.35", "Si 7.18 0.07 9.35", "O 7.06 6.91 9.24", "O 11.35 4.62 9.23", "O 4.49 2.24 9.13", "O 2.82 9.25 9.11", "O 9.70 11.62 9.08", "O 10.72 1.59 8.57", "O 6.46 3.94 8.57", "O 4.74 11.03 8.55", "O 2.13 6.33 8.48", "O 8.95 8.65 8.48", "O 9.01 4.54 8.00", "O 11.55 9.21 7.98", "O 4.73 6.86 7.97", "O 2.13 2.20 7.97", "O 7.31 11.56 7.97", "Si 7.60 4.01 7.41", "Si 0.72 1.65 7.40", "Si 5.89 11.06 7.40", "Si 10.14 8.69 7.38", "Si 3.31 6.35 7.38"]}, "second_code": {"method": "r²SCAN+rVV10 single points on the same structures, in our DFT code and in VASP (600 eV), in eV. Both use one k-point, so they compare the codes and aren't converged values.", "OH(surface) + HCl(g) → Cl(surface) + H₂O(g)": {"our DFT code": 0.46, "VASP": 0.47}}, "run_times": ["r²SCAN+rVV10 relaxation of the starting surface in our DFT code, with other functionals' single points (120 atoms): 678 s on 16 vCPUs (Intel Xeon).", "r²SCAN+rVV10 relaxations of a gas in our DFT code, with other functionals' single points, 5 runs (2 to 3 atoms): 29 to 800 s each on 8 vCPUs (AMD EPYC).", "r²SCAN+rVV10 relaxations with the treatment undone, in our DFT code (120 atoms): 878 s on 16 vCPUs (AMD EPYC 9755).", "HSE06 single points in our DFT code, from r²SCAN+rVV10's states, 2 runs (117 to 120 atoms): 40 to 42 s each on one H100.", "basin hopping on the learned potentials PET-MAD-XS and PET-MAD-S (1.6), 2 runs (117 atoms): 1,690 to 1,713 s each on 16 vCPUs (AMD EPYC, Intel Xeon).", "r²SCAN+rVV10 relaxations of a coverage's candidates in our DFT code, with other functionals' single points (117 atoms): 1,256 s on 16 vCPUs (AMD EPYC).", "relaxations with a learned potential, and not DFT (117 atoms): 2 s on one shared H100.", "a look for atoms to remove, on the learned potential PET-MAD-S (1.6): 1 s on 16 vCPUs (AMD EPYC 9755).", "single point with r²SCAN+rVV10 in our DFT code, 2 runs (117 to 120 atoms): 37 s each on 16 vCPUs (AMD EPYC)."]}